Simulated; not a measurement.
{"formula": "Ag2CO3", "space_group": "P31c", "property": "Bader charges", "method": {"name": "r²SCAN, with Bader's analysis of the density", "program": "our DFT code", "known_error": "In our tests on over 100 crystals, our DFT code's and VASP's mean charges of an element differed by 0.01 e in the median, and by about 0.3 e at most, in perchlorates, where our DFT code's match a calculation with all the electrons."}, "notes": ["Sites are numbered by element in the order of the structure's list, and are given only where an element's atoms differ by 0.05 e or more.", "A Bader charge is not an oxidation state: in a salt it's usually smaller, and in an alloy it also counts how the atoms share the space.", "Our own script averages the atoms' charges, and gives any maximum of the density on a bond between two like atoms of a non-metal or metalloid to those atoms.", "The remaining notes are on the crystal's structure and ground state.", "A real form can lie above another if it is made at high pressure or temperature. DFT can also misrank two forms, as r²SCAN puts rutile above anatase, and hcp Co above bcc.", "r²SCAN puts Cu's and Ag's filled d levels too high, so such a compound's gap is typically 0.8 to 1.5 eV too narrow, and can close."], "values": {"mean_charges_e": {"Ag": 0.68, "C": 2.34, "O": -1.23}, "charges_of_unlike_sites_e": {"Ag1": 0.7, "Ag2": 0.65}, "mean_basin_volumes_Å3": {"Ag": 18.4, "C": 3.0, "O": 12.4}}, "structure": {"cell": {"a": 9.305, "c": 6.145}, "sites": [["Ag", "6c", 0.0187, 0.3499, 0], ["Ag", "6c", 0.0301, 0.6961, 0.2155], ["C", "2a", 0, 0, 0.1215], ["C", "2b", "1/3", "2/3", 0.2788], ["C", "2b", "1/3", "2/3", 0.7665], ["O", "6c", 0.0765, 0.1593, 0.6221], ["O", "6c", 0.1741, 0.5796, 0.2784], ["O", "6c", 0.2375, 0.5075, 0.7648]], "relaxed_in": "r²SCAN", "starting_structure": "a calculated one from the Materials Project"}, "ground_state": {"method": "r²SCAN", "program": "our DFT code", "energy_above_hull_meV_per_atom": 28, "magnetic_order": "none"}, "notes_on_the_results": {"notes": ["The remaining notes are on the crystal's structure and ground state.", "The crystal lies 28 meV per atom above another structure of this formula, a measured one (COD 1007035) in space group P2_1/m."]}, "run_times": {"this_property": ["Our DFT code, r²SCAN single point with Bader charges (36 atoms, 96 k-points): 23 s on 16 vCPUs (AMD EPYC)."]}}